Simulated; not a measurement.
{"formula": "Sb4Se3S3", "space_group": "Pmc2_1", "property": "band gap's change with temperature", "method": {"name": "the non-adiabatic theory of Allen, Heine and Cardona, with r²SCAN's electrons and harmonic phonons from displaced atoms in a supercell", "program": "VASP 6.6.1, with our DFT code for the Born charges, the electronic permittivity and the expansion's effect on the gap; UPET 0.3.1 for the learned potentials; phonopy 4.13.0 to test the phonons; and our own scripts for the force constants, the longest polar waves, Fröhlich's estimate and the expansion", "known_error": "In our tests on tetrahedral group IV, III–V and II–VI semiconductors, 12 slopes near 300 K were typically 12% off measurement, mostly too gentle, and 15 zero-point shifts 40% off (most against the values in Miglio et al., arXiv:2011.12765), mostly too large in size, but other crystals may err far more: in LiH the method missed nearly all of the gap's measured fall from 0 to 300 K."}, "notes": ["The thermal expansion is by the quasi-harmonic approximation to first order, in the learned potential PET-OMAD, on a structure that the potential relaxed and DFT didn't. Its strains are put on the cell that is given, and DFT gives their effect on the gap.", "That expansion may be far off, as the learned potential that gives it has no dispersion, which layers, chains and molecules need.", "The phonons were calculated in one supercell, of 160 atoms and with one wave vector for its electrons, and interpolated to a mesh of 18×8×8, with a correction for longer polar waves.", "A broadening of the levels by 20 meV leaves the polar phonons' part of the slope unsure by about 20%, and usually too steep.", "The interpolation has the atoms' dipoles but not their quadrupoles, which overstates the piezoelectric coupling to sound, and can steepen the gap's fall by a few hundredths of a meV/K.", "With Sb, spin–orbit coupling can change an edge and its shift.", "Each shift, and each change of the cell, is from the static crystal, whose atoms are at rest. A band edge's shift is positive upward in energy. The edges' wave vectors are the ground state's, and a real or warm crystal may order its valleys otherwise. Excitons, spin–orbit coupling and the phonons' anharmonicity are left out.", "The vibrations are calculated without rVV10, in the cell that was relaxed with it.", "Fröhlich's binding, αħω, is what the field of the polar phonons alone would give a carrier at its band edge, and is only for comparison. Its mass is the square of the mean of √m over directions and over the edge's bands, a polar phonon's energy from the edge.", "A band edge's k is in the reciprocal vectors of the cell that is given.", "The remaining notes are on the crystal's structure and ground state.", "Without spin–orbit coupling, a narrow gap in r²SCAN+rVV10 of a compound of Sb, Te, Hg or Tl can be too wide as well as too narrow."], "caution": "Some of these results are doubtful; see the notes after them.", "structure": {"cell": {"a": 3.913, "b": 11.407, "c": 11.611}, "sites": [["Sb", "2a", 0, 0.0885, 0], ["Sb", "2a", 0, 0.2937, 0.3222], ["Sb", "2b", 0.5, 0.2098, 0.6225], ["Sb", "2b", 0.5, 0.4212, 0.9395], ["Se", "2a", 0, 0.049, 0.6869], ["Se", "2a", 0, 0.3815, 0.5285], ["Se", "2b", 0.5, 0.1233, 0.4152], ["S", "2a", 0, 0.3099, 0.8472], ["S", "2b", 0.5, 0.1968, 0.0932], ["S", "2b", 0.5, 0.4454, 0.2651]], "relaxed_in": "r²SCAN+rVV10", "starting_structure": "a calculated one from the Materials Project"}, "values": {"slope_at_300_K_meV_per_K": null, "zero_point_shift_meV": null, "shift_at_300_K_meV": null}, "ground_state": {"method": "r²SCAN+rVV10", "program": "our DFT code", "energy_above_hull_meV_per_atom": 7, "band_gap_eV": 1.15, "band_gap_with_spin_orbit_eV": 1.1, "magnetic_order": "none"}, "notes_on_the_results": {"notes": ["No value is given.", "In r²SCAN a phonon branch is imaginary or nearly so between the wave vectors that were calculated.", "Either the crystal is close to a distortion or the interpolation fails, and harmonic averages can't be trusted.", "The run's numbers follow all the same, and may be far off.", "At a fixed lattice, zero-point motion moves the valence edge (at a point near k = (0, 0.17, 0.33)) by +43 meV and the conduction edge (at the zone-boundary point k = (0, 0.5, 0)) by −47, and so the gap by −90.", "At 300 K these are +66, −114 and −180 meV.", "For comparison, the long-range field of polar phonons alone would bind a hole by 34 meV (α = 1.7, with ⟨√m⟩² = 1.2 electron masses), and an electron by 24 meV (α = 1.2, with ⟨√m⟩² = 0.58 electron masses).", "That is Fröhlich's αħω, with ε∞ = 13.5, ε₀ = 77.2 and a mean polar phonon of 21 meV.", "The phonons' mean energy is 17 meV.", "The atoms' root mean square displacements along one axis at 0 and 300 K are, in pm: S 5.7 and 14.1; Se 4.6 and 13.4; Sb 4.6 and 16.2.", "The expansion changes the volume by +0.38% at 0 K and +2.04% at 300 K, by which temperature it has changed a by +0.98%, b by +0.54% and c by +0.51%.", "That would move the gap by −8 meV at 0 K and −12 meV at 300 K, with a slope of −0.040 meV/K.", "At a fixed lattice, the gap changes by −0.416 meV/K near 300 K.", "With that expansion, which is itself unsure, the gap's shifts at 0 and 300 K would be −98 and −193 meV, with a slope of −0.456 meV/K.", "None of these shifts is settled.", "Halving that mesh moves the shifts at 0 and 300 K by 16 and 11 meV, and the slope by 0.01 meV/K.", "The valence edge's shift was taken 0.06 Å⁻¹ from it, at the nearest point that the sums' meshes hold, which makes it less sure.", "Some phonons come out imaginary or next to zero from the interpolation, and the imaginary ones are left out.", "In a first supercell, of 60 atoms, a phonon branch came out imaginary or nearly so between the calculated wave vectors, so the run was repeated in one of 160 atoms, whose result this is.", "In the first supercell the gap's shifts at a fixed lattice, at 0 and 300 K, were −85 and −194 meV, with a slope of −0.467 meV/K, and may be far off.", "In VASP's runs for the vibrations, the gap between the wave vectors of the ground state's edges is 1.16 eV before any shift.", "The modes that slide, turn and bend the chains are therefore rough, and so is the slope, which they feed."]}, "run_times": {"this_property": ["Our DFT code, r²SCAN single point (20 atoms, 40 k-points): 31 s on 4 vCPUs (AMD EPYC).", "Our DFT code, r²SCAN DFPT permittivity and Born charges with their ground state (20 atoms, 40 k-points, 160-point k-mesh for the density and further k-points of its own for the field's response): 30 min on 4 vCPUs (Intel Xeon Platinum 8375C).", "The learned potential PET-OMAD, relaxation, and quasi-harmonic phonons in supercells (20-atom unit cell): 2.6 min on 4 vCPUs (Intel Xeon).", "Our DFT code, r²SCAN+rVV10 single point, 4 runs (20 atoms, 90 k-points): 18 to 22 s each on 16 vCPUs (AMD EPYC), summing to 77 s.", "Our DFT code, r²SCAN+rVV10 single point with band energies, 4 runs (20 atoms, 20 k-points): from 14 s to 19 s (both of those: bands at 27 k-points) on 16 vCPUs (AMD EPYC), summing to 65 s.", "Our DFT code, r²SCAN+rVV10 single point with band energies (20 atoms, 20 k-points, bands at 1 k-point): 22 s on 4 vCPUs (AMD EPYC)."]}}